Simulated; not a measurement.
{"material": "amorphous SiO₂/largely crystalline HfO₂ with an oxide layer of 50% La and 50% Lu", "family": "dipole layers between amorphous silica and largely crystalline hafnia", "design": {"dopant": "La", "codopant": "Lu", "share": 50}, "added_cations_1e14_per_cm2": {"La": 3.63, "Lu": 3.63}, "method": "Learned potentials made this structure. NEP89 quenched the two films, and PET-MAD relaxed them, and then, with every mass set to 25 u, melted the middle of the stack at 5000 K, held it at 3200 K for 4.5 ps, cooled it to 1400 K in 9 ps and then to 100 K, and relaxed it. r²SCAN at 500 eV (PAW, Γ point, dipole correction) then relaxed it for up to 12 steps, towards 0.12 eV/Å. Atoms tagged 0 stayed where the potentials put them, and those tagged 2 moved as one body. The undoped stacks' and crystalline oxides' values were calculated beforehand in the DFT code, with the same PAW files. A threshold shift is the vacuum step of a blank, which is the same stack with a layer of HfO₂, less this stack's.", "check_against_measurements": "This method missed its check: for six elements, differences between mean shifts were 0.32 V off, where 0.25 was allowed and predicting no change gives 0.44. That supports a large change's direction, and not its size. The other quantities are unchecked. No measured shift was compared for Lu.", "limits": "There is no silicon channel, gate metal or fixed charge, and the layer was put at the interface by hand. The potentials have no explicit long-range electrostatics. PET-MAD's energies favour large dipoles more than r²SCAN's do, so it probably exaggerates differences between layers. The slab's free faces can set its gap. The melt's height is fixed by an assumed volume for each oxide, which the added thickness mostly repeats.", "note": "This is one small glass. Its step scatters from glass to glass by 0.6 to 1.2 V, depending on the layer, so only the mean of many is a prediction. A state's shares are as the DFT code divides it among the atoms, and another division would give other shares.", "zero_of_the_shifts": "The blank only adds HfO₂ to HfO₂, which should shift nothing, yet its vacuum step lies 0.26 ± 0.05 V from that of the stack with no layer, for an unknown cause. So the zero of these shifts is unsure by about that much, and those from the blank were mostly more negative than the measured ones.", "threshold_shift_of_all_cells_V": {"mean": -0.413, "standard_error": 0.068, "cells": 128, "mean_from_the_stack_with_no_layer": -0.148}, "r2SCAN": {"vacuum_step_hafnia_less_silica_eV": -1.338, "slab_gap_eV": 3.957, "highest_filled_state_shares": {"Si": 0.02, "O": 0.91, "Hf": 0.0, "Lu": 0.06, "La": 0.01}, "lowest_empty_state_shares": {"Si": 0.0, "O": 0.4, "Hf": 0.6, "Lu": 0.0, "La": 0.0}, "threshold_shift_V": -0.081, "largest_force_left_eV_per_angstrom": 0.377, "dopants": {"La": {"effective_coordination_number": 4.99, "oxygen_bond_angstrom": 2.395, "share_of_its_oxygens_on_Si": 0.44, "share_of_its_oxygens_on_Hf": 0.56}, "Lu": {"effective_coordination_number": 5.01, "oxygen_bond_angstrom": 2.178, "share_of_its_oxygens_on_Si": 0.58, "share_of_its_oxygens_on_Hf": 0.53}}, "Si_O_Si_bridges": 39, "oxygens_on_one_Si": 19, "O_O_bonds": 0}, "structure_from_the_learned_potentials": {"cell_angstrom": [10.5, 10.5, 29.0], "elements": "Si O O Si Si Si Si O O Si Si O Si O O O O O O Si O O Si O O O O Si O Si O Si O O O O O O Si O O O Si O Si O Si Si O Si O Si Si O O Si O O O O O O O Si O Si O O O O O O O O O Hf Hf Hf O O O Hf O Hf O Hf O Hf Hf Hf O O O Hf O O Hf Hf O O Hf Hf O O O Hf O O Hf O O Hf O O O O O Hf Hf O O Hf O O Hf O O Hf Hf O O O O O O O O O O O Hf O O O Lu O O O Lu O O O O O Lu La La O La O O Lu La O", "tags": "00011000001101010111011001100101111101110100111110001101111001001010101012121222221222212211211211212121112211121121212211221222211121121121112211111111111111111111", "positions_angstrom": [[0.76, 0.581, 5.768], [4.452, 4.374, 7.934], [8.65, 3.185, 6.658], [2.48, 0.501, 15.311], [8.565, 3.904, 10.168], [4.683, 7.5, 6.468], [5.706, 1.906, 5.861], [0.191, 9.733, 6.475], [2.17, 0.05, 5.116], [8.631, 1.666, 6.068], [5.807, 8.446, 9.823], [2.644, 5.894, 9.21], [9.533, 9.768, 7.618], [9.217, 7.848, 16.583], [4.379, 6.017, 5.855], [8.189, 5.268, 10.901], [1.183, 1.844, 6.694], [1.557, 10.237, 11.176], [7.23, 2.96, 9.795], [5.976, 2.27, 10.607], [5.341, 3.475, 5.596], [4.701, 1.666, 9.71], [4.226, 4.276, 11.954], [3.704, 10.429, 7.371], [3.813, 7.754, 7.824], [4.027, 10.334, 12.18], [0.69, 5.67, 13.159], [9.352, 4.511, 7.261], [2.787, 3.875, 5.958], [1.004, 5.111, 19.103], [4.206, 8.718, 5.478], [9.354, 2.26, 12.726], [10.313, 9.985, 9.035], [10.419, 3.087, 13.684], [9.654, 0.668, 12.539], [6.284, 8.913, 11.343], [7.197, 1.58, 5.318], [4.366, 7.788, 10.195], [3.195, 4.371, 9.063], [4.41, 5.861, 12.036], [8.646, 0.603, 7.311], [3.413, 3.893, 10.574], [1.56, 3.396, 6.905], [2.054, 3.38, 8.45], [3.128, 7.429, 9.218], [3.357, 9.673, 15.7], [0.226, 4.565, 14.257], [2.454, 9.888, 12.495], [1.846, 8.354, 9.419], [7.62, 7.162, 7.616], [9.89, 1.242, 5.075], [4.726, 0.668, 8.401], [5.625, 10.204, 12.123], [1.933, 0.282, 13.794], [8.622, 8.436, 7.614], [0.716, 9.245, 10.177], [6.896, 7.39, 9.143], [3.441, 3.996, 13.368], [2.405, 8.342, 12.854], [9.582, 4.357, 8.857], [0.354, 4.46, 6.626], [10.228, 8.294, 10.991], [4.675, 0.869, 5.141], [4.265, 4.461, 6.31], [8.028, 2.156, 13.706], [3.661, 10.243, 5.746], [9.364, 2.978, 11.273], [8.454, 5.859, 7.032], [9.356, 5.201, 15.016], [5.608, 1.663, 7.478], [5.525, 3.314, 11.757], [6.298, 7.531, 6.73], [8.941, 0.122, 15.459], [6.588, 1.485, 23.922], [7.288, 6.747, 18.16], [5.15, 1.484, 22.397], [6.222, 1.347, 18.637], [10.406, 4.979, 22.392], [6.263, 10.232, 22.11], [9.033, 4.978, 23.861], [3.737, 6.739, 21.917], [10.4, 1.483, 22.394], [10.162, 10.311, 18.274], [5.148, 8.485, 22.402], [3.735, 10.237, 21.914], [7.736, 10.232, 23.495], [8.995, 3.223, 21.909], [3.402, 6.793, 19.796], [7.738, 6.731, 23.495], [7.739, 3.228, 23.493], [3.637, 1.621, 15.448], [1.296, 4.562, 15.484], [3.777, 8.489, 23.874], [8.29, 10.306, 13.665], [10.132, 5.88, 18.337], [8.989, 6.733, 21.91], [3.538, 10.203, 19.803], [8.826, 10.066, 19.834], [1.336, 8.484, 23.922], [7.695, 1.397, 20.073], [2.486, 6.733, 23.499], [8.674, 3.191, 19.797], [6.272, 3.232, 22.101], [10.236, 1.561, 20.203], [4.701, 6.802, 18.254], [3.369, 3.318, 19.77], [1.022, 3.231, 22.102], [6.594, 4.98, 23.922], [0.656, 1.661, 18.367], [5.817, 8.508, 16.469], [2.031, 6.151, 18.115], [2.488, 3.231, 23.496], [7.608, 8.388, 20.037], [2.582, 8.586, 19.18], [1.015, 6.733, 22.109], [4.893, 8.495, 20.272], [1.013, 10.234, 22.108], [8.818, 6.722, 19.777], [2.484, 10.234, 23.498], [9.029, 8.483, 23.865], [6.367, 4.83, 16.378], [6.154, 8.472, 18.58], [3.779, 1.484, 23.871], [3.744, 3.23, 21.913], [6.081, 5.012, 18.5], [6.264, 6.734, 22.111], [1.342, 4.981, 23.922], [10.4, 8.484, 22.394], [5.155, 4.981, 22.398], [1.251, 0.727, 16.407], [1.499, 3.587, 18.57], [10.08, 8.401, 20.276], [8.985, 10.234, 21.908], [4.828, 5.008, 20.223], [4.845, 1.585, 20.199], [6.589, 8.482, 23.925], [1.256, 8.213, 16.153], [6.324, 1.584, 16.586], [1.336, 1.487, 23.923], [7.356, 10.15, 18.319], [10.266, 9.518, 16.469], [10.276, 4.791, 20.303], [3.782, 4.982, 23.867], [9.029, 1.478, 23.868], [2.831, 6.378, 13.282], [2.262, 5.116, 20.269], [4.791, 10.256, 18.233], [6.441, 0.942, 11.446], [3.317, 7.813, 16.724], [3.582, 6.359, 15.275], [4.402, 3.611, 18.121], [6.183, 10.205, 13.686], [7.66, 5.022, 19.974], [7.061, 3.213, 18.447], [5.308, 10.491, 15.707], [3.739, 4.002, 15.691], [7.343, 6.943, 15.653], [8.361, 8.321, 13.752], [8.017, 3.009, 15.993], [9.546, 2.789, 17.93], [2.427, 1.356, 19.379], [0.351, 6.346, 16.461], [9.237, 6.802, 12.122], [5.568, 9.834, 8.972]]}, "structure_after_r2SCAN": {"cell_angstrom": [10.5, 10.5, 29.0], "elements": "Si O O Si Si Si Si O O Si Si O Si O O O O O O Si O O Si O O O O Si O Si O Si O O O O O O Si O O O Si O Si O Si Si O Si O Si Si O O Si O O O O O O O Si O Si O O O O O O O O O Hf Hf Hf O O O Hf O Hf O Hf O Hf Hf Hf O O O Hf O O Hf Hf O O Hf Hf O O O Hf O O Hf O O Hf O O O O O Hf Hf O O Hf O O Hf O O Hf Hf O O O O O O O O O O O Hf O O O Lu O O O Lu O O O O O Lu La La O La O O Lu La O", "tags": "00011000001101010111011001100101111101110100111110001101111001001010101012121222221222212211211211212121112211121121212211221222211121121121112211111111111111111111", "positions_angstrom": [[0.76, 0.581, 5.768], [4.452, 4.374, 7.934], [8.65, 3.185, 6.658], [3.042, 0.3, 15.024], [8.595, 3.903, 10.132], [4.683, 7.5, 6.468], [5.706, 1.906, 5.861], [0.191, 9.733, 6.475], [2.17, 0.05, 5.116], [8.631, 1.666, 6.068], [5.809, 8.377, 9.734], [2.664, 5.852, 9.245], [9.533, 9.768, 7.618], [9.784, 7.554, 16.182], [4.379, 6.017, 5.855], [8.27, 5.266, 10.892], [1.183, 1.844, 6.694], [1.978, 10.242, 10.936], [7.304, 2.963, 9.691], [6.136, 2.158, 10.511], [5.341, 3.475, 5.596], [4.766, 1.611, 9.73], [4.5, 4.155, 11.862], [3.704, 10.429, 7.371], [3.813, 7.754, 7.824], [4.428, 10.227, 12.105], [1.19, 5.476, 12.976], [9.352, 4.511, 7.261], [2.787, 3.875, 5.958], [1.61, 4.726, 18.741], [4.206, 8.718, 5.478], [9.726, 2.113, 12.443], [10.354, 9.968, 9.023], [10.89, 2.856, 13.354], [10.088, 0.624, 11.971], [6.5, 8.763, 11.164], [7.197, 1.58, 5.318], [4.336, 7.805, 10.183], [3.232, 4.338, 9.062], [4.865, 5.709, 11.91], [8.646, 0.603, 7.311], [3.595, 3.841, 10.527], [1.56, 3.396, 6.905], [2.054, 3.38, 8.45], [3.092, 7.407, 9.215], [3.914, 9.443, 15.302], [0.713, 4.292, 13.994], [2.83, 9.796, 12.27], [1.683, 8.144, 9.511], [7.62, 7.162, 7.616], [9.89, 1.242, 5.075], [4.726, 0.668, 8.401], [6.019, 10.094, 11.958], [2.329, 0.161, 13.575], [8.622, 8.436, 7.614], [0.788, 9.355, 10.217], [6.863, 7.28, 9.088], [3.677, 3.932, 13.238], [2.664, 8.24, 12.555], [9.582, 4.357, 8.857], [0.354, 4.46, 6.626], [10.234, 8.717, 11.295], [4.675, 0.869, 5.141], [4.265, 4.461, 6.31], [8.475, 1.902, 13.451], [3.661, 10.243, 5.746], [9.544, 3.041, 11.131], [8.454, 5.859, 7.032], [9.831, 4.932, 14.7], [5.608, 1.663, 7.478], [5.716, 3.094, 11.748], [6.298, 7.531, 6.73], [9.696, -0.366, 14.714], [7.184, 1.101, 23.555], [7.899, 6.408, 17.808], [5.746, 1.1, 22.029], [6.814, 1.008, 18.288], [11.001, 4.595, 22.025], [6.858, 9.848, 21.742], [9.628, 4.594, 23.493], [4.332, 6.355, 21.55], [10.996, 1.099, 22.026], [10.666, 9.992, 17.86], [5.743, 8.101, 22.035], [4.33, 9.853, 21.547], [8.331, 9.848, 23.127], [9.59, 2.839, 21.542], [4.01, 6.387, 19.426], [8.334, 6.347, 23.127], [8.334, 2.844, 23.125], [4.201, 1.413, 15.16], [1.721, 4.22, 15.259], [4.372, 8.105, 23.507], [8.931, 9.825, 12.976], [10.744, 5.541, 18.004], [9.584, 6.349, 21.542], [4.134, 9.837, 19.438], [9.41, 9.719, 19.461], [1.932, 8.1, 23.554], [8.276, 1.033, 19.721], [3.081, 6.349, 23.132], [9.272, 2.83, 19.439], [6.867, 2.848, 21.734], [10.815, 1.165, 19.858], [5.312, 6.426, 17.891], [3.953, 2.912, 19.422], [1.617, 2.847, 21.734], [7.189, 4.596, 23.555], [1.232, 1.299, 18.024], [6.351, 8.19, 16.117], [2.642, 5.769, 17.778], [3.083, 2.847, 23.128], [8.198, 8.032, 19.694], [3.228, 8.216, 18.736], [1.61, 6.349, 21.741], [5.487, 8.126, 19.91], [1.608, 9.85, 21.741], [9.409, 6.38, 19.411], [3.079, 9.85, 23.131], [9.624, 8.099, 23.497], [6.913, 4.502, 16.057], [6.757, 8.111, 18.227], [4.374, 1.1, 23.503], [4.339, 2.846, 21.546], [6.697, 4.669, 18.163], [6.859, 6.35, 21.744], [1.937, 4.597, 23.554], [10.995, 8.1, 22.027], [5.75, 4.597, 22.03], [1.841, 0.46, 16.148], [2.131, 3.212, 18.188], [10.682, 8.038, 19.9], [9.58, 9.85, 21.54], [5.423, 4.652, 19.866], [5.428, 1.195, 19.854], [7.184, 8.098, 23.557], [1.846, 7.965, 15.856], [6.98, 1.214, 16.264], [1.932, 1.103, 23.556], [7.93, 9.787, 17.972], [10.829, 9.216, 16.042], [10.888, 4.371, 19.931], [4.378, 4.598, 23.499], [9.624, 1.094, 23.5], [3.256, 6.318, 13.104], [2.856, 4.724, 19.925], [5.365, 9.912, 17.862], [6.756, 0.81, 11.175], [3.908, 7.643, 16.471], [4.02, 6.156, 15.049], [5.024, 3.193, 17.809], [6.808, 10.0, 13.387], [8.268, 4.677, 19.629], [7.659, 2.869, 18.115], [5.903, 10.198, 15.369], [4.13, 3.812, 15.529], [7.856, 6.595, 15.252], [8.732, 7.817, 13.344], [8.558, 2.741, 15.647], [10.148, 2.452, 17.594], [3.0, 0.976, 19.054], [0.926, 6.094, 16.139], [9.809, 6.523, 11.82], [5.567, 9.786, 8.912]]}, "run_times": ["melt and quench of 2 cells with the learned potential PET-MAD, 64 runs (164 atoms): 2,017 to 5,329 s each on 4 vCPUs (AMD EPYC, Intel Xeon).", "r²SCAN relaxation, 128 runs (164 atoms): 129 to 757 s each on 16 vCPUs (AMD EPYC, Intel Xeon).", "HSE06 single point, 4 runs (164 atoms): 446 to 732 s each on 16 vCPUs (AMD EPYC, Intel Xeon)."]}